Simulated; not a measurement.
{"property": "core-level binding energies and their shifts (XPS)", "molecule": "Zr(OMe)4", "molecule_name": "tetramethoxozirconium", "structure_from": "One conformer of a single free molecule, which r²SCAN+rVV10 in our DFT code relaxed from the learned potential OrbMol's. Some such vapours are largely dimers, and some of these compounds may never have been made.", "series": ["Core levels of compounds of Zr, as free molecules, changing the ligands", "Core levels of the compounds M(OMe)4, as free molecules, changing the central atom M"], "definition": "A binding energy is the energy that takes one electron out of that atom's core shell, with the other electrons relaxed and the nuclei held, as in the main line of an X-ray photoelectron spectrum (XPS). It counts from the vacuum level. A shift is this line less the other, so that a positive one is a higher binding energy. Its initial-state part is the change in the depth of the shell's Kohn–Sham level without a hole, and its final-state part is the rest, which is negative where the hole is better screened. Satellites, multiplets and vibrations are left out.", "method": "Plane-wave PAW DFT in VASP 6.6.1, in r²SCAN, HSE06, RPBE and PBEsol, all on that one structure, with a cutoff of 450 eV, real-space projectors, Gaussian smearing of 0.05 eV and a cube 17 Å wide, with the Coulomb kernel cut off. The PAW files are Zr_sv, C, O and H. Each energy is the difference of two self-consistent total energies, with and without the hole (ΔSCF). The hole is spherical and has no spin, and the rest of the core is frozen. The runs have no spin. The electron leaves the molecule. With a hole the bands' fillings are held, with few or no empty bands, so VASP's warnings of too few bands and of their order are expected. The energy is minimised until a step gains under 3 meV, or for at most 40 steps (twice, if those still gain over 30), in PBEsol from the ground state's orbitals, and then in each other functional from the last one's. That aims at the state which grows out of the ground state, though where the hole pulls an empty level down, electrons can drift into it. Charges are Bader's, from critic2, and count the hole's own. They're only a rough guide to a shift, since a hole makes its atom's basin swell, and the border between two atoms of one element moves easily.", "scale": "The calculation gives only differences, so each functional is made to match one measured line of each element, which no shift depends on: Zr 3d5/2 at 178.8 eV from the Fermi level in zirconium (as given by the X-Ray Data Booklet), with HSE06 made to match r²SCAN on ZrCl4 gas instead; C 1s at 290.84 eV in CH4 gas (as given by Wang and Chong, 2025); O 1s at 539.9 eV in H2O gas (as given by Ozaki et al., 2016). ", "known_errors": "Our lab check was on free molecules. r²SCAN missed 90 measured shifts between two gases or two atoms of one by 0.14 eV on average, or 7% of their mean size (HSE06 by 0.16 eV, RPBE by 0.21 eV and PBEsol by 0.17 eV), and by 0.8 at most, and had the right sign in 86 of the 86 of 0.2 eV or more. That met our own marks. It didn't cover all of this molecule's elements. A transition metal's own line in a compound is less sure: r²SCAN missed 6 measured shifts of Ti, Cr, Fe and Co between gases by 0.45 eV on average, or 18% (HSE06 by 0.30 eV). The scale of Zr is set in a metallic crystal, and carries over to other materials less well. On such scales r²SCAN's binding energies of gases were off from measurements by -0.1 to +0.1 eV for Sn, -1.2 to -0.3 eV for Ti, -1.1 to -0.3 eV for Cr, +0.3 to +0.4 eV for Fe and +0.2 to +0.9 eV for Co (at most 0.3%), and no other element was tested. A distance between such a line and another element's has that error too, and shifts between like compounds should be surer. On the molecules by which we chose the PAW files, r²SCAN's shifts differed on average from those of all-electron PySCF, whose whole core relaxes, by 0.05 eV for Zr (2%; 4 molecules; 0.05 eV in the final-state part alone), 0.05 eV for C (1%; 10 molecules; 0.03 eV in the final-state part alone) and 0.03 eV for O (2%; 8 molecules; 0.05 eV in the final-state part alone). A line also depends on its structure: bonds 0.02 Å shorter moved one molecule's Hf 4f by 0.22 eV.", "lines": [{"line": "Zr 3d5/2", "atom": "Zr1", "which_is": "Zr bonded to 4 O", "atoms_like_it_with_itself": 1, "bond_lengths_ang": {"O": [1.93, 1.93, 1.93, 1.93]}, "binding_energy_eV": {"r²SCAN": 186.91, "HSE06": 186.98, "RPBE": 186.65, "PBEsol": 186.58}, "shifts": [{"from": "free ZrCl4's Zr bonded to 4 Cl", "eV": {"r²SCAN": -2.44, "HSE06": -2.37, "RPBE": -2.35, "PBEsol": -2.37}, "initial-state_part_in_r²SCAN_eV": -2.76, "final-state_part_in_r²SCAN_eV": 0.32}], "in_r²SCAN": {"bader_charge_without_and_with_the_hole_e": [2.6, 2.66]}}, {"line": "C 1s", "atom": "C2", "which_is": "C bonded to 3 H and O", "atoms_like_it_with_itself": 4, "bond_lengths_ang": {"H": [1.09, 1.09, 1.1], "O": [1.39]}, "binding_energy_eV": {"r²SCAN": 291.9, "HSE06": 291.94, "RPBE": 291.8, "PBEsol": 291.86}, "shifts": [{"from": "free CH4's C bonded to 4 H", "eV": {"r²SCAN": 1.06, "HSE06": 1.1, "RPBE": 0.96, "PBEsol": 1.02}, "initial-state_part_in_r²SCAN_eV": 1.61, "final-state_part_in_r²SCAN_eV": -0.55}], "in_r²SCAN": {"bader_charge_without_and_with_the_hole_e": [0.55, -0.51]}}, {"line": "O 1s", "atom": "O3", "which_is": "O bonded to C and Zr", "atoms_like_it_with_itself": 4, "bond_lengths_ang": {"C": [1.39], "Zr": [1.93]}, "binding_energy_eV": {"r²SCAN": 536.77, "HSE06": 536.77, "RPBE": 536.66, "PBEsol": 536.89}, "shifts": [{"from": "free H2O's O bonded to 2 H", "eV": {"r²SCAN": -3.13, "HSE06": -3.13, "RPBE": -3.24, "PBEsol": -3.01}, "initial-state_part_in_r²SCAN_eV": -0.76, "final-state_part_in_r²SCAN_eV": -2.37}], "in_r²SCAN": {"bader_charge_without_and_with_the_hole_e": [-1.26, -0.71]}}], "agreement_of_the_functionals": {"shifts_whose_sign_they_agree_on": 3, "shifts_whose_sign_they_disagree_on": 0, "their_mean_span": "0.15 eV, or 7% of the shifts' mean size"}, "structure": {"about": "In Å. The atoms with lines are numbered.", "atoms": ["Zr1 0.00 0.00 0.00", "C2 3.04 -1.30 0.40", "O3 1.77 -0.75 0.23", "C -1.75 -0.39 2.80", "O -1.02 -0.23 1.63", "H -2.66 -0.96 2.61", "H -1.16 -0.92 3.56", "H -2.04 0.58 3.22", "C -1.55 -1.55 -2.50", "O -0.90 -0.90 -1.45", "H -1.85 -0.84 -3.27", "H -0.89 -2.30 -2.96", "H -2.45 -2.06 -2.14", "H 3.81 -0.54 0.21", "H 3.20 -2.13 -0.30", "H 3.17 -1.67 1.42", "C 0.27 3.24 -0.70", "O 0.15 1.88 -0.41", "H 1.32 3.55 -0.71", "H -0.16 3.46 -1.69", "H -0.26 3.84 0.04"]}, "run_times": ["the ground state of a molecule in VASP, in PBEsol and then RPBE and then r²SCAN and then HSE06 (21 atoms): 193 s on 16 vCPUs (Intel Xeon).", "a core hole of a molecule in VASP, in PBEsol and then RPBE and then r²SCAN and then HSE06, 3 runs (21 atoms): 206 to 255 s each on 16 vCPUs (AMD EPYC)."]}